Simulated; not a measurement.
{"formula": "Sn3O2F2", "space_group": "Pnma", "property": "relaxed structure and formation energy", "method": {"name": "r²SCAN+rVV10", "program": "our DFT code", "known_error": "On crystals of molecules or chains in our tests, it missed measured formation enthalpies by 0.07 eV per atom and volumes by 3% on average. Its competing phases and elements may have used any of our builds. Put on one zero, their energies agreed within 0.13 meV per atom in nine of ten, but about one magnetic run in fifty ended in another state."}, "notes": ["The values with spin–orbit coupling rest on a further run, with no atom moved. All the others leave it out. In our tests on six compounds, our DFT code and VASP differed by 0.01 eV per atom on average in the coupling's effect on the formation energy.", "The hull is built from a list of measured and predicted phases of these elements, in the same method. Most of those were relaxed by a learned potential and then loosely by DFT, which in a few left the potential's cell as it was.", "A label such as Sn1 counts that element's sites, in the structure's order.", "The formation energy is relative to grey Sn, O₂ molecules and F₂ molecules.", "The gap in r²SCAN+rVV10 is typically 20 to 30% too narrow, by our tests."], "structure": {"cell": {"a": 12.172, "b": 5.303, "c": 8.648}, "sites": [["Sn", "4c", 0.0829, 0.25, 0.1918], ["Sn", "4c", 0.0678, 0.25, 0.5973], ["Sn", "4c", 0.2812, 0.25, 0.8703], ["O", "8d", 0.0781, 0.0019, 0.3942], ["F", "4c", 0.2481, 0.25, 0.2386], ["F", "4c", 0.3381, 0.25, 0.6458]], "relaxed_in": "r²SCAN+rVV10", "before_relaxation": {"source": "a calculated one from the Materials Project", "space_group": "Pnma", "cell": {"a": 11.506, "b": 5.536, "c": 9.353}, "sites": [["Sn", "4c", 0.0765, 0.25, 0.1986], ["Sn", "4c", 0.0792, 0.25, 0.5805], ["Sn", "4c", 0.2768, 0.25, 0.8544], ["O", "8d", 0.0797, 0.0051, 0.3892], ["F", "4c", 0.2592, 0.25, 0.2043], ["F", "4c", 0.3508, 0.25, 0.6474]]}}, "values": {"formation_energy_eV_per_atom": -1.801, "energy_above_hull_meV_per_atom": 84, "cohesive_energy_eV_per_atom": 4.35, "band_gap_eV": 2.63, "gap_is_direct": false, "least_direct_gap_eV": 2.8, "density_g_per_cm3": 5.07, "volume_Å3_per_atom": 19.94, "magnetic_order": "none", "formation_energy_with_spin_orbit_eV_per_atom": -1.79, "band_gap_with_spin_orbit_eV": 2.62, "least_direct_gap_with_spin_orbit_eV": 2.79, "dimensions_of_bonding": 1, "is_polar": false, "nearest_neighbours_Å": {"Sn–F": 2.05, "Sn–O": 2.18}, "neighbours": {"Sn1": "3 F (1 at 2.05 and 2 at 2.85 Å) and 2 O at 2.19 Å [distorted SnFO₂ trigonal pyramid]", "Sn2": "4 O (2 at 2.20 and 2 at 2.22 Å) [SnO₄, all to one side, with angles of 73, 74 and 116°]", "Sn3": "1 F at 2.06 Å and 2 O at 2.18 Å [distorted SnFO₂ trigonal pyramid]", "O": "4 Sn at 2.18 to 2.22 Å", "F1": "1 Sn at 2.05 Å", "F2": "3 Sn (1 at 2.06 and 2 at 2.85 Å)"}, "shortest_distances_of_other_pairs_Å": {"Sn–Sn": 3.49}, "lowest_mixture_of_other_formulas": [{"formula": "SnF2", "space_group": "Pbcn", "share_of_atoms": 0.429, "formation_energy_eV_per_atom": -2.446, "structure_is_from": "our own calculations"}, {"formula": "SnO2", "space_group": "P4_2/mnm", "share_of_atoms": 0.429, "formation_energy_eV_per_atom": -1.953, "structure_is_from": "the Materials Project"}, {"formula": "Sn", "share_of_atoms": 0.143}], "energy_above_that_mixture_meV_per_atom": 84}, "notes_on_the_results": {"notes": ["DFT reaches this structure both by itself and after a learned potential has taken the relaxation's first steps. No distortion of lower symmetry was looked for, except any that an order of spins or orbitals brings, so the crystal may be unstable against one.", "Through its 2 O and 3 F, Sn1 shares edges with 3 Sn, and corners with 4 Sn (Sn–O/F–Sn 114 to 137°). Through its 4 O, Sn2 shares edges with 4 Sn, and corners with 4 Sn (Sn–O–Sn 114 to 119°). Through its 2 O and 1 F, Sn3 shares edges with 3 Sn, and corners with 2 Sn (Sn–O–Sn 119°).", "The strongest bonds, judged by their lengths, form chains, and the shortest contact between those is Sn–F at 3.21 Å.", "The SnF₂ in the mixture lies 5 meV per atom below a measured form, which is in space group C2/c (COD 1523455).", "Another structure of this formula, one from the Materials Project in space group Pnma too but with its atoms arranged differently, lies 25 meV per atom above the crystal.", "No moments survive from a start with parallel spins.", "The band gap is indirect, from the zone-boundary point k = (0, 0.5, 0.5) to a point near k = (0, 0.43, 0). The least direct gap lies at a point near k = (0, 0.39, 0.09). Here k is in the reciprocal axes of the conventional cell."]}, "run_times": {"relaxation_and_ground_state": ["The learned potential PET-MAD, first guess at the structure, which DFT may not use (28 atoms): 18 s on 4 vCPUs (AMD EPYC).", "Our DFT code, r²SCAN+rVV10 single point, 2 runs (28 atoms, 16 k-points, spin-polarised): 12 to 14 s each on 16 vCPUs (AMD EPYC).", "Our DFT code, r²SCAN+rVV10 single point (28 atoms, 12 k-points): 12 s on 4 vCPUs (AMD EPYC).", "Our DFT code, r²SCAN+rVV10 relaxation, 5 runs (28 atoms): from 11 s (24 k-points, 2 steps) to 26 s (16 k-points, 12 steps) on 16 vCPUs (AMD EPYC), summing to 78 s.", "Our DFT code, r²SCAN+rVV10 single point with band energies, 3 runs (28 atoms, 24 k-points): from 16 s (bands at 27 k-points) to 17 s (bands at 41 k-points) on 16 vCPUs (AMD EPYC), summing to 50 s.", "Our DFT code, r²SCAN+rVV10+SOC single point with band energies (28 atoms, 12 k-points, bands at 16 k-points): 28 s on 16 vCPUs (AMD EPYC).", "Together these used 51 vCPU-minutes."]}}